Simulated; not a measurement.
{"formula": "ZrMo2O8", "space_group": "C2/m", "property": "point defect", "of": {"defect": "O vacancy", "site": ["O", "4i", 0.1612, 0, 0.284]}, "method": {"name": "HSE06 supercell at one k-point, with the atoms relaxed from where r²SCAN+rVV10 left them after a search in PBEsol, and corrected for its size, with r²SCAN+rVV10's changes of energy in a larger supercell of 132 atoms", "program": "VASP 6.6.1, with our DFT code for the band gap and the permittivities, and pydefect 0.10.1 for the correction", "known_error": "Seven anion vacancies' levels were 0.5 eV from measured ones on average; those tests had no larger supercell and no relaxation in the hybrid."}, "notes": ["An element's sites are numbered in the order in which the structure lists them.", "In such a compound of Mo, HSE06's gap may be too wide as well as too narrow, and the levels' depths err with it.", "The remaining notes are on the crystal's structure and ground state.", "In a wide-gap oxide of Ti, V, Nb, Ta, Mo or W, the gap in r²SCAN+rVV10 is typically 0 to 15% below the measured edge of absorption, by our tests."], "caution": "Some of these results are doubtful; see the notes after them.", "values": {"host_band_gap_eV": 4.43, "stable_charges": [2, 1, 0], "further_charges_may_be_stable": true, "transition_levels": [{"charges": "+2/+1", "above_valence_band_eV": 3.51, "below_conduction_band_eV": 0.92}, {"charges": "+1/0", "above_valence_band_eV": null, "below_conduction_band_eV": null}], "capture_of_a_carrier": {"charge_before": 1, "captures": "hole", "zero_phonon_line_eV": 3.51, "relaxation_energy_eV": 1.21, "mean_phonon_energy_meV": 87, "huang_rhys_factor": 13.8, "classical_barrier_to_nonradiative_capture_eV": 1.1, "emission_peak_if_radiative_eV": 2.31, "emission_width_at_300_K_eV": 0.79}}, "structure": {"cell": {"a": 9.713, "b": 6.024, "c": 5.383, "beta": 94.35}, "sites": [["Zr", "2a", 0, 0, 0], ["Mo", "4i", 0.3452, 0, 0.3172], ["O", "4i", 0.1612, 0, 0.284], ["O", "4i", 0.3882, 0, 0.6325], ["O", "8j", 0.107, 0.2446, 0.8243]], "relaxed_in": "r²SCAN+rVV10", "starting_structure": "a calculated one from the Materials Project"}, "ground_state": {"method": "r²SCAN+rVV10", "program": "our DFT code", "energy_above_hull_meV_per_atom": 26, "magnetic_order": "none"}, "notes_on_the_results": {"notes": ["Charges from +2 to 0 were calculated, in a supercell of 66 atoms whose images lie 9.7 Å apart. There, at one mean-value k-point, away from Γ, VASP relaxed 23 defect structures with PBEsol, and then, with r²SCAN+rVV10, the best at each charge that the defect held. A relaxation stops, often at its first step in the second functional, once it is predicted to gain under 4 meV more in the first or 8 meV in the second, and that gain is counted. One that runs out of steps may have up to 50 meV left. The size correction (after Kumagai and Oba) uses a static permittivity of 10 to 24 by axis. Each of three sites of O had its own search through the charges. The numbers here are for the site O1, on which the defect costs least in r²SCAN+rVV10, to within 0.1 eV, in mid-gap.", "VASP then relaxed the perfect cell and two of the defect's structures in HSE06, on the same lattice but without dispersion forces. The perfect cell's atoms moved by up to 0.05 Å, which gained 0.38 eV, and the defect's structures were given the same moves beforehand. The valence-band top is the perfect cell's highest level, moved by r²SCAN's step from its k-point to the true top. The gap of 4.43 eV is HSE06's by our DFT code on r²SCAN's structure, plus the 0.14 eV by which relaxing widened it at the cell's k-point.", "With r²SCAN+rVV10, VASP also relaxed the states that are stable or nearly so in a larger supercell, of 132 atoms whose images lie 12.3 Å apart, and corrected them likewise. That changed their energies by +0.12 eV at +2 and −0.04 eV at +1. HSE06 wasn't run in that cell, and its energies at those charges are given the same changes. A still larger cell might move a level by up to as much again, either way.", "As the Fermi level rises through the gap, the defect's charge goes from +2 to +1, then 0. (+2/+1) lies 3.51 eV above the valence-band top and 0.92 eV below the conduction-band bottom. (+1/0) isn't settled: at a charge of 0, a further electron may well be held like the one before it, but this method can't show by how much. It isn't known whether the defect can turn negative.", "Counting from the valence-band top, the study from r²SCAN+rVV10's energies, in HSE06's gap of 4.29 eV on r²SCAN's structure, has (+2/+1) at 2.98 eV; (+1/0) not settled. That study's energy at a charge of +1 isn't plain r²SCAN's, whose self-interaction tends to spread a carrier. The trapped electron's energy is taken from its orbital, as calculated in the same structure without that carrier.", "At a charge of +2, its nearest Mo (at first 1.77 Å away) moves about 0.65 Å outwards, and its nearest Zr (at first 2.09 Å away) moves about 0.35 Å outwards. At a charge of +1, with one unpaired electron and 78% of the atoms' spin on one Mo, its nearest Mo (at first 1.77 Å away) moves about 0.65 Å outwards, and its nearest Zr (at first 2.09 Å away) moves about 0.35 Å outwards.", "The defect's own relaxation in HSE06 gained 0.07 eV at +2 and 0.08 eV at +1. With self-interaction taken out, the study in r²SCAN traps an electron 1.31 eV from the conduction-band bottom, at a charge of +1. Methods can differ by half an eV or more on such a carrier, even on one structure.", "At a charge of +1 the defect can capture a hole from the valence-band top, which frees 3.51 eV. The atoms then move, by 2.8 amu^½ Å in mass-weighted distance, and give 1.21 eV to phonons, so the emission peaks at 2.31 eV. Of that relaxation, 0.28 eV is the correction for the cell's size, mostly for the ions' polarisation beyond it. The motion and its forces are only those within the cell. By the forces that set off that motion, the phonons' mean energy is 87 meV, and so the Huang–Rhys factor is 14. That makes the band 0.76 eV wide at half its height in the cold, and 0.79 eV at 300 K. The two states' parabolas cross 1.1 eV up, which is the classical barrier to capture without light. Any error in HSE06's gap passes into these energies. Stiff modes rule the phonons' mean energy, so the Huang–Rhys factor is a lower bound. In our one test, HSE06 put the emission of C in GaN 0.6 eV too low.", "The levels on the other sites are only for information, and are from r²SCAN+rVV10's energies in the first supercell, counted from HSE06's valence-band top. On O2 it costs 0.21 eV more in mid-gap, and has (+2/+1) at 2.94 eV; (+1/0) at 3.84 eV. On O3 it costs 0.79 eV more in mid-gap, and has (+2/+1) at 3.12 eV; (+1/0) at 3.80 eV.", "The remaining notes are on the crystal's structure and ground state.", "The crystal's relaxation moved far from the starting structure.", "The crystal lies 26 meV per atom above another structure of this formula, a measured one (COD 1540280) in space group C2/c."]}, "run_times": {"this_property": ["Our DFT code, r²SCAN single point, 2 runs (11 atoms): 8 s (72 k-points) and 14 s (240 k-points) on 4 vCPUs (AMD EPYC).", "Our DFT code, r²SCAN single point with band energies (11 atoms, 72 k-points, bands at 123 k-points): 7 s on 16 vCPUs (AMD EPYC).", "Our DFT code, r²SCAN single point with band energies, 2 runs (11 atoms): 8 s (135 k-points, bands at 4 k-points) and 9 s (72 k-points, bands at 19 k-points) on 4 vCPUs (AMD EPYC).", "Our DFT code, HSE06 single point with band energies (11 atoms, 36 k-points, bands at 5 k-points): 49 s on 16 vCPUs (AMD EPYC).", "Our DFT code, r²SCAN DFPT Γ-point phonons, permittivity and Born charges with their ground state (11 atoms, 72 k-points, further k-points of its own for the field's response): 19 s on 16 vCPUs (AMD EPYC).", "pydefect, finite-size charge corrections, 34 runs: 2 to 7 s each on 4 vCPUs, summing to 1.9 min.", "Its runs, timed or not, include those on the perfect crystal, and the semilocal search for the defect's structures."]}}